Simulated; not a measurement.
{"material": "amorphous Sb₃₆Te₃₈Se₂₆", "family": "infrared chalcogenide glasses", "design": {"base": "Sb", "second": "Se", "second_percent": 26, "third": "Te", "third_percent": 38, "fourth": null, "fourth_percent": 0}, "nominal_atomic_percent": {"Sb": 36.0, "Se": 26.0, "Te": 38.0}, "method": "One cell of this glass, which learned potentials quenched from the melt and DFT then relaxed. One cell's values scatter about the glass's. The melts were cooled under a load, which was chosen to bring six trial glasses near their measured densities. So fast a quench leaves more disorder than a real glass has, and the composition may really crystallise or unmix. VASP then calculated the cells in r²SCAN+rVV10 at one k-point, without spin. A cell counts as relaxed if no force is over 0.15 eV/Å. A learned potential proposes how the ions follow a strain or a field, and directions in which it slides are pinned. That can leave one cell's modulus a fifth too high. The moduli are Voigt's averages, an upper bound. Neighbours are counted within 0.4 Å of the sum of their covalent radii but not across four-membered rings, and their means are over the atoms. The mean bond length averages each kind of bond's median. The formation energy is from the elements' crystals and molecules, whose runs had their own cutoff and k-meshes, with no correction. The electrons' responses are plain r²SCAN's. The spectrum is of independent electrons on a finer mesh, with the empty bands raised by HSE06's shift. Tauc's line is fitted where α is 100,000 to 400,000 per cm. The index is at 1550 nm, from that spectrum alone. The index leaves out the defects' absorption, below the Tauc gap or under 0.25 eV in r²SCAN. A nearly gapless cell's index can be a fifth from the others'.", "check_against_measurements": {"summary": "Against measurements on chalcogenide films and glasses, this method's mean error, and its root-mean-square error in a change, were: density 3% low and 4% (32 cases, and 1 with no value); Young's modulus 14% low and 20% (32 cases); index 7% high and 11% (18 cases); dielectric constant κ 4% high and 24% (8 cases, and 2 with no value); Tauc gap 22% low and 29% (27 cases). Over amorphous materials of all sorts, they were 1% high and 2% for 50 bond lengths, and 1% high and 13% for 53 coordination numbers. Between like materials the Tauc gap did no better than predicting no change. There were too few cases to judge dielectric constant κ. No formation energy or thermal conductivity was compared.", "properties": {"density": {"bar": "met", "least_change_taken_as_resolved": "10%"}, "Young's modulus": {"bar": "missed, with an error in a change of 20%, against a bar of 13% and 44% for predicting no change", "least_change_taken_as_resolved": "22%"}, "refractive index": {"bar": "missed, with an error in a change of 11%, against a bar of 3.5% and 22% for predicting no change", "least_change_taken_as_resolved": "13%"}, "mean bond length": {"bar": "missed, with an error in a change of 2.7% among films, against a bar of 2% and 22% for predicting no change", "least_change_taken_as_resolved": "4%"}, "mean coordination number": {"bar": "missed, with an error in a change of 13% (15% among films), against a bar of 10% and 69% for predicting no change", "least_change_taken_as_resolved": "17%"}}, "failed": {"Tauc gap, between like materials": "an error in a change of 29%, against a bar of 9% and 24% for predicting no change"}}, "atoms_in_the_cell": {"Sb": 36, "Se": 26, "Te": 38}, "density_g_per_cm3": 5.628, "youngs_modulus_gpa": 19.686, "mean_coordination": 2.56, "mean_bond_length_angstrom": 2.792, "formation_energy_ev_per_atom": -0.057, "refractive_index": 4.324, "tauc_gap_ev": 0.849, "bulk_modulus_gpa": 16.421, "shear_modulus_gpa": 7.571, "hse06_gap_between_levels_at_gamma_ev": 0.34, "failures": ["It gave no response to a field. Its gap in r²SCAN is under 0.25 eV, which is too narrow for a finite field."], "structure_from_the_learned_potential": {"cubic_cell_side_angstrom": 14.76, "positions_angstrom": {"Sb": [[10.766, 14.405, 10.082], [5.231, 7.434, 6.753], [13.917, 9.066, 8.863], [8.322, 10.598, 11.034], [9.648, 7.675, 4.351], [10.553, 10.262, 1.931], [13.261, 4.693, 2.483], [2.117, 10.365, 7.268], [0.313, 14.199, 13.083], [6.586, 5.36, 10.465], [0.898, 8.033, 12.556], [0.582, 3.742, 13.321], [5.781, 6.317, 3.191], [13.101, 13.34, 6.905], [4.057, 11.179, 10.946], [9.593, 1.801, 6.645], [13.824, 2.644, 5.896], [6.828, 6.406, 14.196], [12.229, 0.282, 3.279], [13.765, 2.661, 10.922], [4.282, 2.999, 11.486], [0.29, 12.286, 3.572], [4.408, 13.917, 2.685], [7.555, 2.503, 13.877], [12.184, 8.575, 13.359], [5.929, 0.447, 6.447], [5.425, 12.421, 7.37], [3.661, 9.517, 3.467], [1.261, 6.009, 9.28], [10.738, 12.321, 13.827], [3.14, 3.276, 7.261], [10.508, 7.336, 10.052], [12.463, 5.958, 6.611], [5.857, 13.367, 13.895], [2.007, 2.718, 2.332], [2.275, 11.228, 0.06]], "Se": [[8.215, 5.207, 2.886], [4.603, 9.66, 8.086], [10.752, 10.086, 4.497], [13.411, 6.979, 10.381], [6.692, 8.357, 4.636], [5.158, 0.662, 0.709], [1.598, 8.968, 10.201], [3.874, 5.633, 8.684], [7.806, 11.414, 6.737], [0.719, 3.46, 8.677], [14.002, 11.07, 6.037], [6.172, 1.279, 12.032], [5.296, 6.854, 12.162], [3.416, 13.049, 12.761], [14.632, 0.22, 5.107], [3.158, 7.5, 5.086], [0.183, 6.47, 1.193], [12.833, 12.634, 2.058], [2.473, 1.945, 13.103], [12.64, 8.863, 1.133], [1.997, 5.623, 12.006], [5.334, 7.801, 1.129], [11.701, 3.0, 4.388], [8.975, 8.165, 1.915], [9.06, 13.103, 12.019], [3.054, 8.896, 13.671]], "Te": [[1.735, 13.925, 1.574], [8.811, 4.493, 7.629], [6.262, 10.273, 12.87], [8.373, 0.639, 8.983], [12.533, 7.12, 3.972], [10.738, 13.692, 5.324], [5.371, 11.546, 1.31], [8.713, 4.561, 12.241], [10.839, 11.845, 8.533], [11.955, 1.62, 8.184], [8.91, 13.391, 1.07], [4.034, 1.386, 9.172], [12.294, 5.696, 13.204], [7.693, 7.716, 9.277], [11.16, 8.374, 7.496], [7.185, 11.477, 4.266], [0.987, 9.688, 2.408], [12.434, 11.059, 10.673], [9.874, 1.135, 1.673], [14.553, 0.026, 10.393], [7.235, 3.054, 3.958], [2.352, 5.173, 0.881], [9.38, 9.035, 13.362], [3.179, 11.833, 5.05], [2.413, 12.688, 8.766], [5.94, 4.249, 6.114], [14.596, 11.406, 13.265], [12.338, 14.749, 14.094], [14.294, 2.125, 1.152], [0.265, 7.134, 6.684], [5.482, 4.043, 0.203], [10.963, 4.878, 0.683], [3.336, 0.767, 5.446], [11.278, 1.908, 12.38], [1.064, 4.307, 4.465], [7.295, 14.255, 4.092], [11.027, 4.65, 9.348], [6.267, 12.781, 10.022]]}}, "structure_relaxed_by_dft": {"cubic_cell_side_angstrom": 14.933, "positions_angstrom": {"Sb": [[10.979, 14.655, 10.185], [5.253, 7.648, 6.732], [14.027, 9.11, 9.118], [8.418, 10.889, 11.199], [9.876, 7.789, 4.454], [10.712, 10.484, 2.109], [13.397, 4.761, 2.478], [1.693, 10.648, 7.172], [0.225, 14.393, 13.211], [6.566, 5.44, 10.613], [1.032, 8.084, 12.738], [0.7, 3.821, 13.606], [5.79, 6.357, 3.283], [13.274, 13.544, 6.978], [4.148, 11.25, 11.206], [9.784, 1.737, 6.736], [13.962, 2.693, 5.882], [6.883, 6.492, 14.398], [12.436, 0.352, 3.232], [14.081, 2.773, 11.101], [4.294, 3.079, 11.67], [0.273, 12.363, 3.366], [4.407, 14.167, 2.736], [7.542, 2.512, 14.002], [12.367, 8.82, 13.693], [5.814, 0.631, 6.556], [5.514, 12.204, 7.441], [3.736, 9.668, 3.475], [1.154, 5.972, 9.604], [10.826, 12.46, 13.957], [2.989, 3.397, 7.469], [10.585, 7.275, 10.292], [12.632, 5.977, 6.753], [5.939, 13.568, 14.105], [1.885, 2.605, 2.505], [2.357, 11.406, 14.889]], "Se": [[8.255, 5.411, 2.817], [4.66, 9.776, 8.134], [10.863, 10.233, 4.691], [13.494, 7.202, 10.796], [6.749, 8.44, 4.703], [5.078, 0.684, 0.672], [1.749, 8.684, 10.278], [3.662, 5.656, 8.834], [7.977, 11.52, 6.764], [0.615, 3.301, 8.534], [14.162, 11.126, 6.22], [6.155, 1.306, 12.141], [5.38, 7.002, 12.331], [3.527, 13.227, 12.869], [14.737, 0.323, 4.962], [3.149, 7.673, 5.102], [0.122, 6.395, 1.044], [12.995, 12.827, 1.917], [2.505, 1.958, 13.219], [12.821, 9.066, 1.318], [2.215, 5.74, 12.432], [5.262, 7.783, 1.211], [11.833, 2.949, 4.291], [9.146, 8.369, 2.049], [9.14, 13.289, 12.131], [3.211, 9.145, 13.735]], "Te": [[1.705, 14.07, 1.551], [8.96, 4.349, 7.718], [6.382, 10.482, 13.071], [8.538, 0.526, 9.022], [12.753, 7.212, 4.11], [11.018, 13.776, 5.274], [5.409, 11.788, 1.372], [8.671, 4.604, 12.403], [11.079, 12.156, 8.589], [12.192, 1.544, 8.204], [9.033, 13.597, 1.059], [4.053, 1.488, 9.295], [12.212, 5.954, 13.435], [7.825, 7.612, 9.299], [11.37, 8.367, 7.739], [7.263, 11.861, 4.332], [1.111, 9.757, 2.238], [12.702, 11.286, 10.715], [10.024, 1.18, 1.595], [14.782, 0.118, 10.51], [7.843, 2.997, 3.607], [2.337, 5.061, 1.076], [9.563, 9.433, 13.672], [3.095, 11.963, 5.037], [2.341, 12.708, 8.935], [6.421, 3.5, 6.041], [14.927, 11.583, 13.2], [12.422, 0.057, 14.138], [14.391, 2.159, 1.123], [0.307, 7.016, 7.007], [5.503, 4.107, 0.129], [11.07, 4.982, 0.779], [3.217, 0.638, 5.69], [11.572, 2.102, 12.417], [1.019, 4.394, 4.547], [7.262, 14.638, 4.087], [11.191, 4.637, 9.5], [6.279, 12.873, 10.095]]}}, "run_times": ["melt and quench on a learned NEP in LAMMPS, and an anneal on PET-MAD-S 1.6, 6 runs (100 atoms): 1,086 to 1,460 s each on 4 vCPUs (Intel Xeon).", "r²SCAN+rVV10 relaxation in VASP, 6 runs (100 atoms): 1,016 to 2,096 s each on 16 vCPUs (AMD EPYC).", "a step, with no result, 4 runs: 74 to 11,885 s each on 16 vCPUs (AMD EPYC, Intel Xeon).", "r²SCAN+rVV10 elastic constants in VASP, 6 runs (100 atoms): 1,155 to 2,481 s each on 16 vCPUs (AMD EPYC, Intel Xeon).", "HSE06 levels in VASP, 4 runs (100 atoms): 161 to 222 s each on 16 vCPUs (AMD EPYC, Intel Xeon).", "r²SCAN optical spectrum in VASP, 4 runs (100 atoms): 667 to 1,176 s each on 16 vCPUs (AMD EPYC, Intel Xeon)."]}